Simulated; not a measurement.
{"formula": "BiScWO6", "space_group": "P-31c", "property": "Bader charges", "method": {"name": "r²SCAN, with Bader's analysis of the density", "program": "our DFT code", "known_error": "In our tests on over 100 crystals, our DFT code's and VASP's mean charges of an element differed by 0.01 e in the median, and by about 0.3 e at most, in perchlorates, where our DFT code's match a calculation with all the electrons."}, "notes": ["A Bader charge is not an oxidation state: in a salt it's usually smaller, and in an alloy it also counts how the atoms share the space.", "Our own script averages the atoms' charges, and gives any maximum of the density on a bond between two like atoms of a non-metal or metalloid to those atoms.", "The values leave out spin–orbit coupling.", "The remaining notes are on the crystal's structure and ground state.", "The gap in r²SCAN is typically 20 to 30% too narrow, by our tests.", "With spin–orbit coupling a gap in r²SCAN is usually too narrow, so it needn't be nearer the real one than the gap without."], "values": {"mean_charges_e": {"Bi": 2.12, "Sc": 2.1, "W": 3.13, "O": -1.23}, "mean_basin_volumes_Å3": {"Bi": 17.8, "Sc": 8.3, "W": 8.6, "O": 14.1}}, "structure": {"cell": {"a": 5.317, "c": 9.769}, "sites": [["Bi", "2b", 0, 0, 0], ["Sc", "2c", "1/3", "2/3", 0.25], ["W", "2d", "2/3", "1/3", 0.25], ["O", "12i", 0.0239, 0.377, 0.6402]], "relaxed_in": "r²SCAN", "starting_structure": "a calculated one from the Alexandria database"}, "ground_state": {"method": "r²SCAN", "program": "our DFT code", "energy_above_hull_meV_per_atom": 41, "magnetic_order": "none"}, "run_times": {"this_property": ["Our DFT code, r²SCAN single point with Bader charges (18 atoms, 196 k-points): 25 s on 4 vCPUs (AMD EPYC)."]}}